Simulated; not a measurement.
{"formula": "Sc6As2PTe3", "space_group": "C2/m", "property": "Bader charges", "method": {"name": "r²SCAN, with Bader's analysis of the density", "program": "our DFT code", "known_error": "In our tests on over 100 crystals, our DFT code's and VASP's mean charges of an element differed by 0.01 e in the median, and by about 0.3 e at most, in perchlorates, where our DFT code's match a calculation with all the electrons."}, "notes": ["A Bader charge is not an oxidation state: in a salt it's usually smaller, and in an alloy it also counts how the atoms share the space.", "Our own script averages the atoms' charges, and gives any maximum of the density on a bond between two like atoms of a non-metal or metalloid to those atoms.", "Electrons between the atoms, as in an electride, count as an atom's unless the density has a maximum there.", "The values leave out spin–orbit coupling."], "structure": {"cell": {"a": 17.571, "b": 3.954, "c": 8.079, "beta": 104.96}, "sites": [["Sc", "4i", 0.1534, 0, 0.0968], ["Sc", "4i", 0.1734, 0, 0.5621], ["Sc", "4i", 0.4939, 0, 0.7799], ["As", "4i", 0.3335, 0, 0.6681], ["P", "2a", 0, 0, 0], ["Te", "2c", 0, 0, 0.5], ["Te", "4i", 0.3318, 0, 0.1669]], "relaxed_in": "r²SCAN", "starting_structure": "a calculated one from the Alexandria database"}, "values": {"mean_charges_e": {"Sc": 1.62, "As": -1.86, "P": -2.03, "Te": -1.32}, "mean_basin_volumes_Å3": {"Sc": 11.7, "As": 31.0, "P": 29.3, "Te": 36.6}}, "ground_state": {"method": "r²SCAN", "program": "our DFT code", "energy_above_hull_meV_per_atom": 37, "magnetic_order": "none"}, "run_times": {"this_property": ["Our DFT code, r²SCAN single point with Bader charges (12 atoms, 405 k-points): 14 s on 16 vCPUs (AMD EPYC)."]}}